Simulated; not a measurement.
{"formula": "MgCrPaO6", "space_group": "C2", "property": "band gap", "method": {"name": "HSE06, without phonons or spin–orbit coupling, but for the values that name the coupling", "program": "dft", "known_error": "In our tests on 44 magnetic insulators of 3d metals, HSE06 missed the measured gap, mostly an edge of absorption, by 0.7 eV on average, and was usually too wide."}, "notes": ["The least direct gap is taken within one spin.", "HSE06's band edges were sought on its k-mesh, at points where the ground state's bands lie at or near their edges, and where its own levels pointed to a narrower gap. So a place that symmetry doesn't fix is usually taken from those bands, and is only rough.", "HSE06 can hold up moments and open a false gap in a compound that is really a metal, as many with one d electron or a mixed valence are.", "That is with the moments along c, and is only an estimate, since a magnet's band edges may be other states in the two methods.", "Coordinates of k are in the reciprocal axes of the conventional cell.", "The remaining notes are on the crystal's structure and ground state.", "Few compounds of Pa have been made, so a missing competing phase is likelier than usual.", "r²SCAN can choose the wrong magnetic order, or give one to a crystal that really has none."], "caution": "The crystal's structure or ground state is in some doubt; see the notes after the results.", "values": {"band_gap_eV": 2.04, "gap_type": "indirect", "valence_top_at": "near k = (0.1, 1, 0.4)", "conduction_bottom_at": "Γ", "least_direct_gap_eV": 2.3, "least_direct_gap_at": "near k = (0.1, 1, 0.33)", "band_gap_with_spin_orbit_eV": 2.03}, "structure": {"cell": {"a": 4.957, "b": 8.924, "c": 4.788, "beta": 92.47}, "sites": [["Mg", "2a", 0, 0, 0], ["Cr", "2a", 0, 0.6593, 0], ["Pa", "2b", 0, 0.3417, 0.5], ["O", "4c", 0.1683, 0.5227, 0.2308], ["O", "4c", 0.1678, 0.8341, 0.2382], ["O", "4c", 0.2167, 0.1783, 0.2012]], "relaxed_in": "r²SCAN", "starting_structure": "a calculated one from the Alexandria database"}, "ground_state": {"method": "r²SCAN", "program": "dft", "energy_above_hull_meV_per_atom": 150, "band_gap_eV": 0.35, "band_gap_with_spin_orbit_eV": 0.34, "magnetic_order": "ferromagnetic"}, "notes_on_the_results": {"notes": ["Both edges belong to the majority spin.", "The gap with spin–orbit coupling is HSE06's, less the 0.01 eV that the coupling takes from the gap in r²SCAN on this structure.", "The coupling changes the ground state's gap by at most a third, and on average narrows its direct gaps by under a third of the least one, so the bands are taken not to be inverted by it.", "The remaining notes are on the crystal's structure and ground state.", "The crystal's relaxation began in space group P312 with 9 atoms in the primitive cell, and didn't keep that symmetry."]}, "run_times": {"this_property": ["HSE06 single point with band energies (9 atoms, 80 k-points, bands at 7 k-points, spin-polarised): 2.1 min on 16 vCPUs (Intel Xeon)."]}}